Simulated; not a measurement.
{"property": "XPS core-level shifts at a defect", "host": "wurtzite ZnO", "formula": "ZnO", "space_group": "P6_3mc", "defect": "As on a site of Zn", "symbol": "As_Zn(+3)", "charge": 3, "series": ["Core-level shifts of the host's atoms around a guest on a site of Zn in wurtzite ZnO"], "method": "Every value is calculated by DFT, and not measured, in the plane-wave PAW program VASP 6.6.1. The cell has 140 sites, on a lattice from r²SCAN in our DFT code, with one mean-value k-point, a cutoff of 410 eV, a finer grid for the density than usual and the PAW files As_GW, O and Zn. The start is the lowest state of this charge in an earlier search of many sites, shapes and spins, in r²SCAN and HSE06. Its relaxation is in the meta-GGA r²SCAN, as a closed shell. That state's bonds, charges and core levels are used to choose at most three atoms, within 5.5 Å of the defect. On that structure, r²SCAN, the screened hybrid HSE06 and the GGA PBEsol give each one's binding energy as the difference of two total energies (ΔSCF), without and with a whole core hole. Its electron leaves the cell, the valence electrons relax, and the atoms and the other core electrons are held. The hole has no spin, and there is no spin–orbit coupling. Such an energy holds a constant of the PAW file, so only its shift is given, from a reference in the same supercell. Our own code aligns each cell with the perfect one by its far atoms' core levels, and takes out the potential of a charged defect's images, as Kumagai and Oba's point charges (Phys. Rev. B 89, 195205) in the crystal's calculated static permittivity. Bader charges are from critic2, with the smooth valence density summed in the whole density's basins, so they can differ from all-electron ones. The warm-ups start from neutral atoms' density, which in a charged cell draws a harmless warning from VASP's mixer (BRMIX).", "definitions": "A positive shift is to a higher binding energy. It's that between two peaks of one sample, with one Fermi level, in the limit of few defects. A defect that moves the Fermi level also moves all the peaks together, which isn't counted. A charged defect's own potential is counted, with no screening by free carriers or by a nearby defect of the other sign. The initial-state part is from the Kohn–Sham core level in the ground state, and the screening part is the rest, which is negative where the electrons screen the hole better than at the reference. The final state is the one that an SCF with a closed shell reached, and there are no satellites, widths or intensities. Few atoms lie beside a dilute defect, so a shift doesn't show that its peak could be seen. A small v is a vacancy.", "lab_check": "This method missed its lab check, whose mark was a mean miss of 25%. On 36 shifts of a host's atom with one or two known bonds changed, r²SCAN's mean miss was 0.63 eV, or 56% of the measured shifts' mean size (59% in HSE06 and 52% in PBEsol). Of the 34 that were measured at 0.3 eV or more, it gave 33 the right sign and 1 almost no shift, but it gave the smaller shift of Si–H in silicon the wrong sign. All are lines of O, C, Si, Ge or As, so no metal's line was checked, and none was measured at a lone defect in a bulk crystal. They are of the same bond at a surface, at an interface or in a film, where its strain, screening and charge differ. Our shift was too large in 13 of the 14 where our defect was charged (mostly O–H), and too small in 15 of the 22 where it was neutral. On 6 shifts between two forms of a guest, mostly in heavily doped or implanted samples, r²SCAN's mean miss was 2.55 eV (89%), with every sign right. Most of that miss is from two shifts in SiO₂ between forms of opposite charge, which it made about 2.5 times too large.", "known_error": "In our tests in r²SCAN, a cell about twice as large moved 35 shifts at 16 charged defects by a mean 0.02 eV (1.5% of their mean size) and at most 0.08, and 12 shifts at 6 neutral ones by a mean 0.04 eV (6%) and at most 0.15, at a deep defect in silicon. A cutoff of 600 eV with harder PAW files for the light elements moved 20 shifts by a mean 0.01 eV (0.7%). Like atoms' core levels in the perfect cells differ by up to 0.04 eV, and mostly by under 0.01, so a shift of under 0.1 eV means little. Searching 47 defects again, with three times the random moves, found a state that was over 0.1 eV lower at 5 of their 154 stable charges (3%), all in oxides.", "notes": ["As's own line isn't given, as this defect is the reference for As's other forms in this crystal."], "lines": [{"line": "O 1s", "atom": "O4", "which": "the O whose bonds the defect changes most, or one of several such, which is on or near a site of its own, 1.7 Å from the nearest part of the defect", "neighbours_in_r²SCAN": "1 As at 1.72 Å and 3 Zn at 2.21 to 2.24 Å", "Bader_charge_in_r²SCAN_e": -1.2, "against": "the line of O in the perfect crystal", "shift_eV": {"r²SCAN": 3.06, "HSE06": 3.28, "PBEsol": 2.8}, "agreement_between_methods": "The three methods agree on the sign. They span 0.48 eV, or 16% of their mean size.", "parts_in_r²SCAN_eV": {"initial_state": 3.02, "screening": 0.04}, "alignment_and_images_included_in_r²SCAN_eV": 1.13, "reference_sites_in_r²SCAN": [{"neighbours": "4 Zn at 1.97 to 1.98 Å", "Bader_charge_e": -1.27}]}, {"line": "Zn 2p", "atom": "Zn15", "which": "the Zn whose bonds the defect changes most, or one of several such, which is on or near a site of its own, 3.4 Å from the nearest part of the defect", "neighbours_in_r²SCAN": "4 O at 1.92 to 2.24 Å", "Bader_charge_in_r²SCAN_e": 1.28, "against": "the line of Zn in the perfect crystal", "shift_eV": {"r²SCAN": 1.52, "HSE06": 1.58, "PBEsol": 1.44}, "agreement_between_methods": "The three methods agree on the sign. They span 0.14 eV, or 9% of their mean size.", "parts_in_r²SCAN_eV": {"initial_state": 1.54, "screening": -0.02}, "alignment_and_images_included_in_r²SCAN_eV": 1.08, "reference_sites_in_r²SCAN": [{"neighbours": "4 O at 1.97 to 1.98 Å", "Bader_charge_e": 1.27}]}], "structure_in_r²SCAN": {"shape": "One As lies on a 4-fold site of Zn, with 4 O at 1.72 to 1.73 Å.", "largest_force_eV_per_Å": 0.02, "triplet_above_the_closed_shell_at_this_structure_and_k_point_eV": 1.9, "nearest_and_most_shifted_atoms": {"columns": "atom, x, y and z (Å from the defect's middle), Bader charge (e), and initial-state shift (eV; O 1s and Zn 2p) from its own site in the perfect crystal, or for one of the defect's own atoms from its reference", "rows": ["As1 0.000 0.000 0.000 +2.61 –", "O2 0.001 1.630 -0.552 -1.20 +3.01", "O3 -1.412 -0.815 -0.551 -1.20 +3.01", "O4 1.413 -0.816 -0.551 -1.20 +3.02", "O5 0.001 -0.001 1.728 -1.20 +3.01", "O6 0.001 -0.001 -3.223 -1.27 +1.33", "Zn7 1.723 -0.997 2.652 +1.28 +1.56", "Zn8 -1.727 -0.998 2.653 +1.28 +1.57", "Zn9 -0.001 1.995 2.661 +1.28 +1.57", "Zn10 -1.619 -2.935 0.031 +1.28 +1.56", "Zn11 1.632 -0.944 -2.772 +1.28 +1.54", "Zn12 1.621 -2.935 0.032 +1.28 +1.56", "Zn13 -1.732 2.871 0.037 +1.28 +1.56", "Zn14 0.003 1.884 -2.774 +1.28 +1.53", "Zn15 -1.635 -0.942 -2.773 +1.28 +1.54", "Zn16 1.734 2.873 0.040 +1.28 +1.56", "Zn17 3.355 0.062 0.038 +1.28 +1.57", "Zn18 -3.356 0.062 0.041 +1.28 +1.58"]}, "primitive_cell_Å": ["3.2354 0.0000 0.0000", "-1.6177 2.8020 0.0000", "0.0000 0.0000 5.2115"], "supercell_matrix": [[2, 4, -1], [1, -3, -1], [-4, -3, -1]], "nearest_image_Å": 12.4}, "run_times": ["r²SCAN relaxation in VASP, with core levels and a triplet's single point (140 atoms): 890 s on 16 vCPUs (AMD EPYC).", "r²SCAN relaxation of the perfect cell in VASP, with core levels (140 atoms): 606 s on 16 vCPUs (AMD EPYC).", "r²SCAN single point in VASP, and its Bader charges in critic2, 2 runs (140 atoms): 456 to 525 s each on 16 vCPUs (AMD EPYC, Intel Xeon).", "r²SCAN single points without a core hole and with each, in VASP, from a semilocal warm-up, 3 runs (140 atoms): 648 to 1,084 s each on 16 vCPUs (AMD EPYC).", "HSE06 single point without a core hole, in VASP, from a semilocal warm-up, 2 runs (140 atoms): 999 to 1,639 s each on 16 vCPUs (AMD EPYC, Intel Xeon).", "HSE06 single point with a core hole, in VASP, from a semilocal warm-up, 4 runs (140 atoms): 1,057 to 1,996 s each on 16 vCPUs (AMD EPYC, Intel Xeon).", "PBEsol single points without a core hole and with each, in VASP, from a semilocal warm-up, 3 runs (140 atoms): 385 to 560 s each on 16 vCPUs (AMD EPYC).", "PBEsol single point without a core hole, in VASP, from a semilocal warm-up (140 atoms): 241 s on 16 vCPUs (AMD EPYC)."]}